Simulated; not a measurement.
{"guest": "In", "face": "Al₃Ta(110)", "about": "In in place of Ta, from the face inwards. That bears on whether it gathers at the face of a growing film of Al3Ta, or is buried in it. The face was cut from the crystal with a = 3.85, c = 8.55 Å, with Al outermost.", "method": "Plane-wave PAW DFT in VASP 6.6.1, with its usual datasets at 450 eV. rev-vdW-DF2 made the structures, from the proposals of the learned potential PET-MAD. RPBE, BEEF-vdW and r²SCAN+rVV10 are single points on those, with all lengths scaled to each one's own lattice. The face is an ideal one, in a small cell with no other defect, and energies are electronic unless they say otherwise. The slab is Al42Ta12, 10.8 Å thick with its lowest 18 atoms held, in a cell of 0.70 nm² by 24.4 Å. Its k-mesh is 3×3 for structures and 4×4 shifted for energies, which are extrapolated from a Gaussian smearing of 0.2 eV, and have a dipole correction. The slab's runs have no spin, and each state was tested for a magnet from one start in rev-vdW-DF2. Against rev-vdW-DF2's, lengths are +0.9% in RPBE, +0.2% in BEEF-vdW, -0.5% in r²SCAN+rVV10. The guest is counted from InH3 less 3/2 H2, in the gas, and the atom that it replaces from solid Ta, which needn't be in equilibrium with this compound.", "search": "One Ta atom was replaced in each of 2 of its planes. At each site, PET-MAD relaxed 32 starts up to 1.5 Å off the site, and DFT the lowest one or two that stayed within 2.4 Å of it and left the other atoms on theirs. Any structure in which whole planes of the film had slid was set aside, even if lower, since these values are for the unfaulted film. The guest may be lower between the atoms, on top of the face, or where a neighbour has filled the site, none of which is sought here, and nor is any barrier.", "known_errors": ["Our check against measurements, mostly quoted ones, had only lone atoms in pure metals, with no halogen and only two on a lattice site. It added the interstitials' zero-point energies. For the deepest H's energy against the enthalpy of solution in the bulk, in 14 cases (H), rev-vdW-DF2 was off by a mean 0.11 eV (24% of their mean size), and by 21% in the changes between them, which met our mark. The first figure is 42% in RPBE, 52% in BEEF-vdW and 23% in r²SCAN+rVV10. For the face's state against the deepest, beside the enthalpy of segregation, in 15 cases (C, S, Si and H), rev-vdW-DF2 was off by a mean 0.29 eV (23% of their mean size), and by 56% in the changes between them, which missed our mark. The first figure is 25% in RPBE, 25% in BEEF-vdW and 30% in r²SCAN+rVV10. Those on a lattice site were off by 0.70 eV (50%) and 0.75 eV (79%), against measurements that we had marked beforehand as weak.", "In random samples, the differences between a case's states and tops moved by a mean 0.01 eV (1% of their mean size) and at most 0.10 eV, in 174 cases, with two more k-points each way in rev-vdW-DF2. Lone atoms' formation energies then moved by a mean 0.01 eV (1% of their mean size) and at most 0.14 eV, in 171 cases. The Bader charges' grid wasn't tested.", "Our DFT code, a second code with its own datasets, differed on the energies between states and tops by a mean 0.02 eV (1% of their mean size) and at most 0.14 eV, in 122 cases, and in r²SCAN+rVV10 by a mean 0.02 eV (1% of their mean size) and at most 0.15 eV, in 122 cases. It didn't repeat the formation energies.", "On lattice sites, a larger slab moved those differences in rev-vdW-DF2 by a mean 0.11 eV (13% of their mean size) and at most 0.53 eV, in 18 cases, and the formation energies by a mean 0.09 eV (5% of their mean size) and at most 0.59 eV, in 20 cases.", "Between the atoms, a larger slab moved those differences in rev-vdW-DF2 by a mean 0.08 eV (4% of their mean size) and at most 0.37 eV, in 9 cases, and the formation energies by a mean 0.05 eV (4% of their mean size) and at most 0.20 eV, in 9 cases.", "With three times the starts, on the same potential, 1 of 119 states and 1 of 15 tops were new or over 0.05 eV lower."], "sites": [{"site_under_the_outermost_atoms_Å": 1.3, "the_guest_lies": "beside or over the vacancy, rather than in it", "formation_energy_eV": {"rev-vdW-DF2": -0.68, "RPBE": -0.24, "BEEF-vdW": -0.42, "r²SCAN+rVV10": -0.33, "range": "0.44 eV, 105% of their mean size", "signs": "agree"}, "energy_over_that_at_4.0_Å_eV": {"rev-vdW-DF2": -1.06, "RPBE": -1.08, "BEEF-vdW": -1.12, "r²SCAN+rVV10": -1.15, "range": "0.09 eV, 8% of their mean size", "signs": "agree"}, "in_rev-vdW-DF2": {"move_off_the_site_Å": 2.05, "height_over_the_clean_face's_outermost_atoms_Å": 0.79, "nearest_neighbours_Å": {"Al": [2.79, 2.79, 2.79, 2.79, 3.2, 3.21]}, "bader_charge_e": -0.43, "largest_move_of_a_film_atom_Å": 0.2, "it_and_its_neighbours_Å": "In 0.00 0.00 0.79; Al 2.30 -1.41 0.10; Al -2.31 -1.41 0.09; Al 2.30 1.41 0.09; Al -2.30 1.41 0.09; Al 0.00 -2.58 -1.10; Al 0.00 2.59 -1.10"}}, {"site_under_the_outermost_atoms_Å": 4.0, "the_guest_lies": "in the site", "formation_energy_eV": {"rev-vdW-DF2": 0.38, "RPBE": 0.84, "BEEF-vdW": 0.7, "r²SCAN+rVV10": 0.82, "range": "0.46 eV, 67% of their mean size", "signs": "agree"}, "in_rev-vdW-DF2": {"move_off_the_site_Å": 0.72, "height_over_the_clean_face's_outermost_atoms_Å": -3.25, "nearest_neighbours_Å": {"Al": [2.77, 2.77, 2.77, 2.77, 2.84, 2.84, 2.86, 3.29, 3.29, 3.29, 3.29, 3.37], "Ta": [3.34, 3.34]}, "bader_charge_e": -0.73, "largest_move_of_a_film_atom_Å": 0.66, "it_and_its_neighbours_Å": "In 0.00 0.00 -3.25; Al -2.25 1.44 -2.52; Al -2.25 -1.44 -2.52; Al 2.25 -1.44 -2.52; Al 2.25 1.44 -2.52; Al 0.00 2.75 -3.96; Al 0.00 -2.75 -3.96; Al 0.00 0.00 -0.39; Al 2.13 1.38 -5.35; Al 2.13 -1.38 -5.35; Al -2.13 1.38 -5.35; Al -2.13 -1.38 -5.35; Ta 0.00 2.67 -1.23; Ta 0.00 -2.67 -1.23; Al 0.00 0.00 -6.62"}}], "run_times": ["rev-vdW-DF2 single points on a crystal at several volumes in VASP, 2 runs (1 to 4 atoms): 398 to 444 s each on 16 vCPUs (AMD EPYC).", "RPBE single points on a crystal at several volumes in VASP, 2 runs (1 to 4 atoms): 25 to 73 s each on 16 vCPUs (AMD EPYC).", "BEEF-vdW single points on a crystal at several volumes in VASP, 2 runs (1 to 4 atoms): 386 to 571 s each on 16 vCPUs (AMD EPYC).", "r²SCAN+rVV10 single points on a crystal at several volumes in VASP, 2 runs (1 to 4 atoms): 97 to 232 s each on 16 vCPUs (AMD EPYC).", "a search with the learned potential PET-MAD, 3 runs (54 atoms): 34 to 66 s each on 16 vCPUs (AMD EPYC, Intel Xeon).", "rev-vdW-DF2 relaxation of a slab in VASP, with the learned potential PET-MAD choosing the steps, 4 runs (54 atoms): 358 to 805 s each on 16 vCPUs (AMD EPYC, Intel Xeon).", "rev-vdW-DF2 single point on a slab in VASP, with Bader's charges by critic2, 3 runs (54 atoms): 320 to 431 s each on 16 vCPUs (AMD EPYC).", "RPBE, BEEF-vdW and r²SCAN+rVV10 single points on a slab in VASP, 3 runs (54 atoms): 1,260 to 2,510 s each on 16 vCPUs (AMD EPYC).", "rev-vdW-DF2 test for spin in VASP, 3 runs (54 atoms): 600 to 1,168 s each on 16 vCPUs (AMD EPYC).", "rev-vdW-DF2 relaxation of a molecule, and its single points in four functionals, in VASP, 2 runs (2 to 4 atoms): 132 to 344 s each on 16 vCPUs (AMD EPYC)."]}